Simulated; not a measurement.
{"formula": "La3PdAg2In3", "space_group": "P-62m", "property": "surface energy and work function", "of": {"face": "(1 1 -2 0)", "terminations": ["half a plane of In, with PdAg2 at 0.92 Å beneath it as cut", "half a plane of In, with In at 1.11 Å beneath it as cut"]}, "method": {"name": "r²SCAN on a slab", "program": "dft", "known_error": "In our r²SCAN tests, work functions were 0.2 eV too low on average and up to 0.7 (37 faces of 16 crystals), and five elements' mean surface energies within 21% of measurement; compounds' are untested."}, "notes": ["The surface stress is rough: in our test on one face of a metal, it went from 0.8 to 1.9 N/m with the mesh and the thickness.", "The cut leaves half of one plane on each side, and a face that ends in a whole plane can have very different values.", "The cut breaks 13.6 La–In (3.51 to 3.52 Å), 6.8 Ag–In (3.01 Å), 6.8 La–Ag (3.22 Å), 3.4 Pd–In (2.87 Å), 1.7 In–In (3.19 Å) and 1.7 La–Pd (3.15 Å) bonds per nm², for the two new faces together.", "The slab's two sides differ, so its energy and stress are their means, and any pair of numbers is in the order of the terminations.", "The slab is bare and stoichiometric. A learned potential (PET-OMat) chose its cut and starting positions, from which r²SCAN relaxed it, with its middle held. A reconstruction may have been missed, and no other thickness was tried."], "values": {"mean_surface_energy_J_per_m2": 1.04, "work_function_eV": [4.06, 3.35], "mean_tensile_surface_stress_averaged_over_directions_N_per_m": 0.6, "outer_atoms_move_out_from_slab_middle_A": [{"In": -0.11}, {"In": -0.16}]}, "structure": {"cell": {"a": 7.732, "c": 4.404}, "sites": [["La", "3f", 0.4072, 0, 0], ["Pd", "1a", 0, 0, 0], ["Ag", "2d", "1/3", "2/3", 0.5], ["In", "3g", 0.7619, 0, 0.5]], "relaxed_in": "r²SCAN", "starting_structure": "a calculated one from the Open Quantum Materials Database", "slab": {"atoms": 54, "thickness_A": 11.6, "surface_cell": {"a": 4.4, "b": 26.78, "gamma": 90.0}}}, "ground_state": {"method": "r²SCAN", "program": "dft", "energy_above_hull_meV_per_atom": 29, "magnetic_order": "none"}, "notes_on_the_results": {"notes": ["Another cut of this face gives 0.99 J/m², as the mean of its two sides."]}, "run_times": {"this_property": ["The learned potential PET-OMat, first guess at the structure, which DFT may not use (9 atoms): 10 s on 4 vCPUs (AMD EPYC).", "The learned potential PET-OMat, screening and relaxations of candidate slabs, 4 runs (at most 112 atoms): from 20 s (1 face) to 3.0 min (11 faces) on 16 vCPUs (AMD EPYC), summing to 4.7 min.", "r²SCAN relaxation in a fixed cell, 4 runs (cell with vacuum): from 17 s (27 atoms, 25 k-points, 5 steps) to 3.2 min (54 atoms, 18 k-points, 5 steps) on 16 vCPUs, summing to 5.7 min.", "r²SCAN single point, 5 runs: from 39 s (27 atoms, 49 k-points, cell with vacuum) to 2.9 min (54 atoms, 39 k-points, cell with vacuum) on 16 vCPUs, summing to 7.7 min.", "r²SCAN single point, 3 runs (9 atoms): from 46 s (735 k-points) to 2.6 min (1,105 k-points) on 4 vCPUs (Intel Xeon), summing to 5.6 min.", "Together these used 5.2 vCPU-hours.", "These runs were for 4 cuts of its faces together."]}}